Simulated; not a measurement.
{"formula": "Hf", "space_group": "P6_3/mmc", "property": "dilute substitutional solute", "of": {"solute": "Mn"}, "method": {"name": "r²SCAN supercell, relaxed in a fixed cell and corrected for its strain", "program": "dft", "known_error": "In pure non-magnetic metals, plain r²SCAN missed 22 measured heats of solution by 0.13 eV on average and up to 0.5, 32 changes of volume by 0.6 Å³ and up to 3.8, with transition metals' the worst, and 18 bindings with a vacancy by 0.07 eV and up to 0.2, and all three heats at saturation were 0.3 to 0.7 eV too high."}, "notes": ["One atom of Mn took the place of one of Hf in a supercell of 48 atoms that repeats every 10.1 Å, and the atoms were relaxed in the fixed cell.", "No site between the atoms was calculated. Each relaxation kept its starting symmetry, so a lower form with less would have been missed. Zero-point motion and the entropy of vibrations are left out.", "The values leave out spin–orbit coupling."], "caution": "The crystal's structure or ground state is in some doubt; see the notes after the results.", "values": {"replaces": "Hf", "heat_of_solution_from_its_element_eV": 0.31, "heat_of_solution_at_saturation_eV": 0.6, "change_of_volume_Å3_per_solute_atom": -6.4, "solute_moment_μB": 4.1}, "structure": {"cell": {"a": 3.198, "c": 5.047}, "sites": [["Hf", "2c", "1/3", "2/3", 0.25]], "relaxed_in": "r²SCAN", "starting_structure": "a measured one from the Crystallography Open Database"}, "ground_state": {"method": "r²SCAN", "program": "dft", "energy_above_hull_meV_per_atom": 0, "magnetic_order": "none"}, "notes_on_the_results": {"notes": ["Its heat of solution is 0.31 eV, counted from antiferromagnetic δ-Mn (space group Im-3m, lower in r²SCAN than its usual form). At saturation the heat is 0.60 eV, with a chemical potential, counted from the element at 0 K, of −0.29 eV for Mn, in equilibrium with solid HfMn₂ from the Materials Project. The higher that is, the less dissolves.", "Relaxing moves the nearest atoms: 12 Hf by 0.03 Å inwards on average. By the cell's stress and the host's bulk modulus, each atom of Mn would shrink the crystal by 6.4 Å³, or 29% of a mean atom's volume. The Mn has a moment of 4.10 μB. A real solute's may fluctuate or be screened, which this calculation can't show, and its size and heat depend on it.", "The remaining notes are on the crystal's structure and ground state.", "Learned potentials relaxed some other structures of this formula and put them higher, and DFT didn't calculate them, so one may still be lower."]}, "run_times": {"this_property": ["Choice of a supercell: 3 s on 16 vCPUs (Intel Xeon).", "r²SCAN single point, 3 runs (2 atoms, 3,888 k-points): 6 to 7 s each on 4 vCPUs (AMD EPYC), summing to 20 s.", "r²SCAN single point, 2 runs (48 atoms, spin-polarised): 2.1 min (3×3×3 k-mesh) and 7.2 min (162 k-points) on 16 vCPUs (AMD EPYC).", "r²SCAN relaxation in a fixed cell, 3 runs (48 atoms, 3×3×3 k-mesh): from 99 s (4 steps) to 3.1 min (spin-polarised, 5 steps) on 16 vCPUs (AMD EPYC), summing to 7.2 min.", "Together these used 4.4 vCPU-hours.", "Its runs, timed or not, include those on the perfect crystal, but not any shared ones behind its elements' energies and its competing phases."]}}